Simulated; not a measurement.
{"material": "amorphous SiO₂/largely crystalline HfO₂ with an oxide layer of 50% Gd and 50% La, at 10.9×10¹⁴ cations/cm²", "family": "thinner and thicker dipole layers between amorphous silica and largely crystalline hafnia", "design": {"dopant": "Gd", "codopant": "La", "share": 50, "cations": 12}, "added_cations_1e14_per_cm2": {"Gd": 5.44, "La": 5.44}, "method": "Learned potentials made this structure. NEP89 quenched the two films, and PET-MAD relaxed them, and then, with every mass set to 25 u, melted the middle of the stack at 5000 K, held it at 3200 K for 4.5 ps, cooled it to 1400 K in 9 ps and then to 100 K, and relaxed it. r²SCAN in VASP at 420 eV (PAW, Γ point, dipole correction) then relaxed it for up to 12 steps, towards 0.12 eV/Å. Atoms tagged 0 stayed where the potentials put them, and those tagged 2 moved as one body. A threshold shift is the vacuum step of a blank, which is the same stack with a layer of HfO₂, less this stack's. The learned potential is poor for open 4f shells, so it melted Y in place of Gd, and only the DFT relaxation tells the two apart. There Gd is trivalent, with its 4f electrons held in the core, so their levels are left out of the gap. Our DFT code has no PAW file of Eu, Gd or Yb with 4f in the core, so VASP calculated these cells. The undoped ones are our DFT code's. The blank's layer has as many cations as this one. What HSE06 adds to the blank is taken from a blank with eight. No cell was tested for whether bonds still join the silica to the hafnia.", "check_against_measurements": "At this dose the method failed its check. With La, Al and Y, mean shifts from the blank were 0.37 V off, where predicting no shift gives 0.29, though the three came out in the measured order. From the stack with no layer, which wasn't the check's zero, they were 0.20 V off. The measured values were interpolated or scaled from other doses, and the other elements and quantities are unchecked at this one. Measured with Gd alone, in other stacks: about −0.35 V from a cap of unknown dose, though +0.11 V without the gate's silicon overlayer (Caraveo-Frescas et al., Applied Physics Letters, 2012). Measured with La alone, in other stacks: −55 mV for each 10¹⁴/cm² (Suarez-Segovia et al., IEEE Electron Device Letters), and −0.35 V from a cap of unknown dose (Sato et al., VLSI Symposium 2008).", "limits": "There is no silicon channel, gate metal or fixed charge, and the layer was put at the interface by hand. The potentials have no explicit long-range electrostatics. PET-MAD's energies favour large dipoles more than r²SCAN's do, so it probably exaggerates differences between layers. The slab's free faces can set its gap. The melt's height is fixed by an assumed volume for each oxide, which the added thickness mostly repeats.", "note": "This is one small glass. Its step scatters from glass to glass by 0.6 to 1.2 V, depending on the layer, so only the mean of many is a prediction. A state's shares are of its weight inside VASP's PAW spheres, and another division would give other shares.", "zero_of_the_shifts": "The blank only adds HfO₂ to HfO₂, which should shift nothing, yet its vacuum step lies 0.41 ± 0.05 V from that of the stack with no layer, for an unknown cause. So the zero of these shifts is unsure by about that much, and those from the blank were mostly more negative than the measured ones.", "threshold_shift_of_all_cells_V": {"mean": -0.717, "standard_error": 0.077, "cells": 127, "mean_from_the_stack_with_no_layer": -0.307}, "r2SCAN": {"vacuum_step_hafnia_less_silica_eV": -2.126, "slab_gap_eV": 3.667, "highest_filled_state_shares": {"O": 0.93, "Si": 0.0, "Hf": 0.0, "La": 0.02, "Gd": 0.04}, "lowest_empty_state_shares": {"O": 0.15, "Si": 0.0, "Hf": 0.85, "La": 0.0, "Gd": 0.0}, "threshold_shift_V": 2.033, "largest_force_left_eV_per_angstrom": 0.196, "dopants": {"Gd": {"effective_coordination_number": 5.15, "oxygen_bond_angstrom": 2.265, "share_of_its_oxygens_on_Si": 0.6, "share_of_its_oxygens_on_Hf": 0.36}, "La": {"effective_coordination_number": 4.84, "oxygen_bond_angstrom": 2.425, "share_of_its_oxygens_on_Si": 0.56, "share_of_its_oxygens_on_Hf": 0.36}}, "Si_O_Si_bridges": 37, "oxygens_on_one_Si": 22, "O_O_bonds": 0}, "HSE06_on_that_structure": {"slab_gap_eV": 4.847}, "structure_from_the_learned_potentials": {"cell_angstrom": [10.5, 10.5, 30.0], "elements": "O O O O Si O O Si O O O Si O O Si O O Si O O O O O O O O O O Si O Si O Si O O Si O Si O O O O Si O Si O O Si O O Si Si Si O O Si O O O O O Si Si O Si Si O Si Si Si O O O O O O O O O O O Hf Hf O Hf Hf O O O O O O O O O O O O O Hf O Hf O Hf O O O Hf O O O O Hf O O O O O Hf O Hf O Hf Hf Hf Hf Hf Hf Hf Hf O O O Hf Hf O O Hf O O O Hf O Hf O O La O Gd O Gd O O O O O Gd O Gd Gd O La O O O Gd La La O La O O O La", "tags": "101111010100111100110011010010011000100010010101010101110000000101001001112111112221212111222121222222121211122211112212112111112122122222221112111111111111111111111111111111", "positions_angstrom": [[5.7, 3.906, 13.214], [8.316, 8.392, 5.386], [2.89, 5.132, 12.114], [0.162, 3.144, 12.07], [3.379, 2.948, 16.14], [8.149, 2.661, 12.937], [6.318, 6.711, 5.207], [6.662, 2.725, 13.758], [1.421, 1.264, 5.461], [8.057, 7.258, 12.285], [6.534, 1.057, 5.886], [5.37, 5.598, 5.899], [4.046, 9.593, 10.094], [4.02, 5.526, 9.816], [8.101, 8.311, 13.589], [9.89, 4.164, 14.38], [9.181, 1.003, 5.527], [1.27, 0.757, 8.758], [3.019, 0.542, 13.016], [10.274, 1.525, 14.184], [0.269, 9.429, 5.662], [5.67, 9.144, 5.694], [10.376, 8.068, 11.4], [3.171, 7.647, 8.489], [2.613, 5.385, 7.502], [4.896, 6.881, 11.915], [7.86, 4.992, 8.063], [8.038, 2.604, 7.244], [3.587, 6.303, 11.232], [3.978, 0.631, 5.662], [2.709, 4.539, 6.118], [9.11, 6.126, 10.051], [2.806, 8.664, 9.693], [3.137, 3.019, 6.415], [5.168, 0.045, 7.959], [8.206, 8.943, 8.286], [1.166, 1.981, 9.832], [0.126, 0.5, 6.044], [1.202, 4.577, 5.525], [2.591, 0.856, 7.831], [4.605, 3.748, 16.959], [9.595, 8.329, 7.707], [6.825, 8.054, 5.968], [4.298, 1.712, 10.118], [2.78, 1.459, 6.33], [6.415, 0.203, 10.212], [8.992, 4.563, 5.724], [8.987, 7.522, 10.886], [10.44, 6.802, 5.733], [2.375, 2.692, 17.44], [10.389, 5.257, 6.206], [10.289, 2.473, 10.605], [3.793, 6.082, 8.342], [9.554, 1.095, 10.917], [9.489, 3.567, 9.728], [3.889, 7.491, 16.241], [3.939, 5.173, 5.23], [8.042, 10.459, 7.72], [7.034, 8.044, 7.597], [0.086, 0.824, 7.657], [4.993, 6.322, 7.299], [9.786, 8.22, 6.092], [7.77, 4.099, 6.714], [8.261, 8.655, 9.898], [9.235, 4.966, 8.933], [4.969, 0.338, 9.562], [6.305, 4.276, 6.055], [5.329, 0.082, 6.336], [9.75, 2.847, 13.432], [7.97, 1.132, 6.609], [10.423, 5.112, 7.841], [1.526, 9.775, 9.537], [8.894, 3.751, 17.255], [7.146, 10.497, 20.694], [5.753, 7.01, 24.739], [1.254, 8.149, 14.091], [4.676, 3.523, 21.001], [4.791, 5.318, 19.063], [4.71, 0.05, 21.169], [8.546, 0.074, 17.162], [8.516, 1.758, 22.976], [1.796, 8.755, 24.365], [4.382, 0.007, 23.266], [3.434, 9.003, 15.88], [9.63, 3.508, 23.266], [6.066, 5.189, 20.718], [5.794, 5.253, 22.783], [1.823, 7.268, 20.509], [5.416, 7.322, 16.83], [8.331, 6.758, 17.334], [8.195, 7.004, 24.791], [2.943, 0.006, 24.79], [3.267, 5.257, 22.978], [10.142, 3.509, 21.029], [0.502, 7.008, 24.737], [4.599, 6.93, 21.143], [5.753, 3.506, 24.741], [0.546, 8.754, 22.78], [2.944, 3.506, 24.793], [1.795, 5.256, 24.365], [8.195, 0.006, 24.789], [7.048, 8.755, 24.366], [2.832, 7.09, 17.435], [1.796, 1.754, 24.365], [9.851, 7.023, 21.135], [0.544, 5.257, 22.779], [9.852, 8.695, 19.074], [0.573, 8.831, 20.683], [7.085, 7.031, 20.773], [3.266, 1.758, 22.977], [8.518, 8.756, 22.976], [8.515, 5.257, 22.975], [8.525, 7.017, 19.353], [4.805, 1.77, 18.895], [0.42, 6.052, 16.016], [7.413, 1.839, 18.97], [8.194, 3.508, 24.793], [5.794, 1.748, 22.783], [3.446, 6.867, 19.396], [0.543, 1.747, 22.781], [3.57, 3.494, 19.071], [7.267, 8.772, 18.892], [7.046, 1.754, 24.367], [5.845, 8.838, 20.596], [9.09, 5.304, 15.974], [0.682, 5.405, 20.665], [0.72, 1.58, 20.663], [8.701, 3.52, 19.387], [4.381, 3.507, 23.269], [5.97, 1.704, 20.637], [2.944, 7.006, 24.791], [5.794, 8.754, 22.783], [9.809, 10.481, 21.116], [9.632, 0.007, 23.264], [7.047, 5.256, 24.367], [3.266, 8.756, 22.976], [0.503, 3.508, 24.735], [4.382, 7.008, 23.266], [5.754, 0.007, 24.739], [0.503, 0.006, 24.737], [2.324, 2.459, 20.171], [8.559, 10.472, 19.2], [7.27, 3.457, 20.916], [9.632, 7.007, 23.264], [7.013, 2.659, 15.31], [2.563, 7.609, 10.945], [0.559, 8.352, 16.194], [7.336, 5.121, 19.063], [6.173, 5.326, 17.176], [9.966, 1.737, 19.069], [4.554, 10.32, 14.444], [5.824, 10.232, 16.338], [1.178, 10.478, 17.006], [9.856, 5.346, 19.226], [5.938, 1.33, 13.21], [2.28, 5.034, 19.527], [6.274, 1.637, 17.012], [8.717, 9.695, 13.046], [7.268, 8.67, 16.506], [7.663, 0.585, 11.768], [2.692, 3.637, 14.878], [1.671, 5.648, 14.056], [4.369, 8.679, 19.192], [1.705, 10.325, 20.047], [3.873, 6.492, 14.944], [5.744, 6.144, 13.672], [3.712, 2.511, 12.098], [0.813, 9.739, 12.539], [7.208, 5.498, 15.245], [3.21, 0.026, 18.054], [4.054, 1.492, 15.846], [6.537, 8.41, 14.137], [8.912, 7.887, 14.943], [10.42, 1.762, 16.559]]}, "structure_after_r2SCAN": {"cell_angstrom": [10.5, 10.5, 30.0], "elements": "O O O O Si O O Si O O O Si O O Si O O Si O O O O O O O O O O Si O Si O Si O O Si O Si O O O O Si O Si O O Si O O Si Si Si O O Si O O O O O Si Si O Si Si O Si Si Si O O O O O O O O O O O Hf Hf O Hf Hf O O O O O O O O O O O O O Hf O Hf O Hf O O O Hf O O O O Hf O O O O O Hf O Hf O Hf Hf Hf Hf Hf Hf Hf Hf O O O Hf Hf O O Hf O O O Hf O Hf O O La O Gd O Gd O O O O O Gd O Gd Gd O La O O O Gd La La O La O O O La", "tags": "101111010100111100110011010010011000100010010101010101110000000101001001112111112221212111222121222222121211122211112212112111112122122222221112111111111111111111111111111111", "positions_angstrom": [[5.692, 3.939, 12.985], [8.316, 8.392, 5.386], [3.024, 5.224, 12.126], [0.195, 3.182, 12.013], [3.326, 2.944, 15.911], [8.154, 2.711, 12.826], [6.318, 6.711, 5.207], [6.644, 2.789, 13.6], [1.421, 1.264, 5.461], [8.022, 7.249, 12.24], [6.534, 1.057, 5.886], [5.37, 5.598, 5.899], [3.963, 9.638, 10.066], [4.026, 5.53, 9.81], [8.056, 8.332, 13.505], [9.883, 4.142, 14.317], [9.181, 1.003, 5.527], [1.27, 0.757, 8.758], [2.963, 0.566, 12.883], [10.24, 1.51, 14.066], [0.269, 9.429, 5.662], [5.67, 9.144, 5.694], [10.39, 7.997, 11.415], [3.158, 7.647, 8.475], [2.613, 5.385, 7.502], [4.954, 7.056, 11.756], [7.86, 4.992, 8.063], [8.038, 2.604, 7.244], [3.635, 6.389, 11.176], [3.978, 0.631, 5.662], [2.709, 4.539, 6.118], [9.11, 6.113, 10.051], [2.761, 8.674, 9.66], [3.137, 3.019, 6.415], [5.168, 0.045, 7.959], [8.206, 8.943, 8.286], [1.219, 2.017, 9.802], [0.126, 0.5, 6.044], [1.202, 4.577, 5.525], [2.591, 0.856, 7.831], [4.495, 3.778, 16.762], [9.595, 8.329, 7.707], [6.825, 8.054, 5.968], [4.36, 1.743, 10.089], [2.78, 1.459, 6.33], [6.38, 0.071, 10.191], [8.992, 4.563, 5.724], [8.988, 7.512, 10.873], [10.44, 6.802, 5.733], [2.298, 2.7, 17.205], [10.389, 5.257, 6.206], [10.331, 2.487, 10.555], [3.793, 6.082, 8.342], [9.623, 1.092, 10.862], [9.491, 3.556, 9.703], [3.82, 7.469, 16.088], [3.939, 5.173, 5.23], [8.042, 10.459, 7.72], [7.034, 8.044, 7.597], [0.086, 0.824, 7.657], [4.993, 6.322, 7.299], [9.786, 8.22, 6.092], [7.77, 4.099, 6.714], [8.292, 8.664, 9.898], [9.235, 4.966, 8.933], [4.95, 0.331, 9.55], [6.305, 4.276, 6.055], [5.329, 0.082, 6.336], [9.747, 2.854, 13.34], [7.97, 1.132, 6.609], [10.423, 5.112, 7.841], [1.472, 9.771, 9.519], [8.778, 3.746, 17.118], [7.073, 10.5, 20.508], [5.697, 7.008, 24.52], [1.212, 8.152, 14.054], [4.6, 3.518, 20.808], [4.736, 5.303, 18.866], [4.652, 0.051, 20.966], [8.44, 0.13, 17.025], [8.459, 1.756, 22.758], [1.739, 8.753, 24.146], [4.326, 0.005, 23.047], [3.425, 8.991, 15.721], [9.573, 3.506, 23.047], [5.987, 5.184, 20.522], [5.738, 5.251, 22.564], [1.739, 7.269, 20.26], [5.348, 7.248, 16.656], [8.304, 6.73, 17.203], [8.139, 7.002, 24.572], [2.887, 0.004, 24.571], [3.21, 5.255, 22.759], [10.076, 3.513, 20.844], [0.446, 7.006, 24.518], [4.519, 6.913, 20.949], [5.697, 3.504, 24.522], [0.489, 8.752, 22.561], [2.887, 3.504, 24.574], [1.739, 5.254, 24.146], [8.138, 0.004, 24.571], [6.991, 8.753, 24.148], [2.746, 7.122, 17.288], [1.739, 1.752, 24.147], [9.784, 7.023, 20.935], [0.487, 5.255, 22.56], [9.807, 8.69, 18.868], [0.517, 8.834, 20.467], [7.0, 7.023, 20.599], [3.21, 1.756, 22.758], [8.461, 8.754, 22.757], [8.459, 5.255, 22.756], [8.462, 7.006, 19.204], [4.768, 1.812, 18.695], [0.379, 6.047, 15.895], [7.374, 1.846, 18.863], [8.138, 3.506, 24.574], [5.737, 1.746, 22.564], [3.396, 6.848, 19.212], [0.487, 1.745, 22.562], [3.503, 3.5, 18.844], [7.241, 8.757, 18.762], [6.99, 1.752, 24.148], [5.794, 8.837, 20.398], [9.066, 5.301, 15.854], [0.629, 5.409, 20.454], [0.682, 1.564, 20.455], [8.635, 3.521, 19.244], [4.324, 3.505, 23.051], [5.898, 1.714, 20.445], [2.887, 7.004, 24.572], [5.738, 8.752, 22.564], [9.744, 10.47, 20.912], [9.576, 0.005, 23.045], [6.99, 5.254, 24.149], [3.21, 8.754, 22.757], [0.447, 3.506, 24.516], [4.325, 7.006, 23.048], [5.697, 0.005, 24.52], [0.446, 0.004, 24.518], [2.241, 2.471, 19.923], [8.499, 10.485, 19.051], [7.194, 3.466, 20.758], [9.576, 7.005, 23.045], [6.906, 2.844, 15.172], [2.538, 7.62, 10.917], [0.467, 8.342, 16.15], [7.296, 5.124, 18.931], [6.175, 5.241, 16.97], [9.91, 1.736, 18.899], [4.542, 10.284, 14.235], [5.69, 10.216, 16.314], [1.156, 10.483, 16.823], [9.811, 5.338, 19.039], [5.953, 1.362, 13.122], [2.245, 5.032, 19.362], [6.307, 1.633, 16.847], [8.709, 9.696, 12.954], [7.193, 8.656, 16.384], [7.675, 0.586, 11.671], [2.644, 3.602, 14.628], [1.57, 5.72, 13.887], [4.333, 8.655, 19.012], [1.636, 10.322, 19.852], [3.766, 6.47, 14.8], [5.656, 6.15, 13.528], [3.639, 2.593, 12.014], [0.796, 9.76, 12.489], [7.248, 5.585, 15.038], [3.25, 0.005, 17.785], [4.033, 1.499, 15.651], [6.487, 8.503, 14.023], [8.863, 7.934, 14.864], [10.422, 1.783, 16.429]]}, "run_times": ["melt and quench of 2 cells with the learned potential PET-MAD, 64 runs (174 atoms): 2,532 to 4,941 s each on 4 vCPUs (AMD EPYC, Intel Xeon).", "r²SCAN relaxation in VASP, 127 runs (174 atoms): 2,236 to 8,205 s each on 16 vCPUs (AMD EPYC, Intel Xeon).", "HSE06 single point in VASP, 4 runs (174 atoms): 1,864 to 2,504 s each on 16 vCPUs (AMD EPYC, Intel Xeon)."]}